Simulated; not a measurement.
{"material": "amorphous Si₄₈Ba₂₉Nb₂₃ oxide", "family": "optical oxide films and glasses", "design": {"base": "Si", "second": "Nb", "second_percent": 23, "third": "Ba", "third_percent": 29, "fourth": null, "fourth_percent": 0}, "nominal_atomic_percent": {"Ba": 10.27, "Nb": 8.14, "O": 64.6, "Si": 16.99}, "method": "One cell of this glass, which learned potentials quenched from the melt and DFT then relaxed. One cell's values scatter about the glass's. Springs kept the hot anions from pairing. So fast a quench leaves more disorder than a real glass has, and the composition may really crystallise or unmix. VASP then calculated the cells in r²SCAN+rVV10 at one k-point, without spin. A cell counts as relaxed if no force is over 0.15 eV/Å. A learned potential proposes how the ions follow a strain or a field, and directions in which it slides are pinned. That can leave one cell's modulus a fifth too high. The moduli are Voigt's averages, an upper bound. Neighbours are counted within 1.32 times the cation's usual distance to its three nearest anions, and their means are over the cations. The mean bond length averages each kind of bond's median. The formation energy is from the elements' crystals and molecules, whose runs had their own cutoff and k-meshes, with no correction. The electrons' responses are plain r²SCAN's. The spectrum is of independent electrons on a finer mesh, with the empty bands raised by HSE06's shift. Tauc's line is fitted where α is 30,000 to 200,000 per cm, and no gap is given where it ends well below the cells' lowest transitions. The index is at 633 nm, from ε∞ in a finite field, with that spectrum's dispersion.", "check_against_measurements": {"summary": "Against measurements on dense films and bulk glasses of oxides and oxynitrides, this method's mean error, and its root-mean-square error in a change, were: density 1% low and 5% (45 cases); Young's modulus 18% low and 21% (29 cases); index 1% high and 3% (34 cases); dielectric constant κ 3% low and 37% (76 cases); Tauc gap 13% low and 23% (31 cases, and 1 with no value). Over amorphous materials of all sorts, they were 1% high and 2% for 50 bond lengths, and 1% high and 13% for 53 coordination numbers. No formation energy or thermal conductivity was compared.", "properties": {"density": {"bar": "met", "least_change_taken_as_resolved": "12%"}, "Young's modulus": {"bar": "missed, with an error in a change of 21% (23% among films), against a bar of 11% and 64% for predicting no change", "least_change_taken_as_resolved": "26%"}, "refractive index": {"bar": "missed, with an error in a change of 4.1% among films, against a bar of 3.5% and 19% for predicting no change", "least_change_taken_as_resolved": "7%"}, "dielectric constant κ": {"bar": "missed, with an error in a change of 37% (45% among films), against a bar of 15% and 90% for predicting no change", "least_change_taken_as_resolved": "57%"}, "Tauc gap": {"bar": "missed, with an error in a change of 23%, against a bar of 9% and 39% for predicting no change", "least_change_taken_as_resolved": "26%"}, "mean bond length": {"bar": "missed, with an error in a change of 2.7% among films, against a bar of 2% and 22% for predicting no change", "least_change_taken_as_resolved": "4%"}, "mean coordination number": {"bar": "missed, with an error in a change of 13% (15% among films), against a bar of 10% and 69% for predicting no change", "least_change_taken_as_resolved": "17%"}}}, "atoms_in_the_cell": {"Ba": 10, "Nb": 8, "O": 64, "Si": 17}, "density_g_per_cm3": 3.831, "youngs_modulus_gpa": 54.97, "mean_coordination": 5.371, "mean_bond_length_angstrom": 2.182, "formation_energy_ev_per_atom": -3.077, "static_dielectric_constant": 9.77, "refractive_index": 1.714, "tauc_gap_ev": 4.968, "bulk_modulus_gpa": 41.204, "shear_modulus_gpa": 21.512, "electronic_dielectric_constant": 2.866, "hse06_gap_between_levels_at_gamma_ev": 4.862, "failures": [], "structure_from_the_learned_potential": {"cubic_cell_side_angstrom": 11.662, "positions_angstrom": {"Ba": [[8.569, 10.249, 9.555], [3.492, 2.656, 9.855], [2.891, 0.306, 5.972], [5.64, 11.606, 3.208], [10.112, 2.465, 9.86], [10.022, 0.517, 5.162], [0.429, 8.089, 4.665], [2.07, 9.373, 9.751], [5.382, 4.712, 1.363], [7.145, 5.15, 9.262]], "Nb": [[8.564, 0.861, 1.283], [10.419, 7.157, 8.239], [0.546, 4.254, 3.183], [8.713, 3.817, 3.499], [5.167, 8.913, 0.004], [11.343, 11.501, 0.089], [9.527, 9.716, 2.472], [1.957, 2.187, 1.552]], "O": [[8.801, 5.293, 6.902], [6.058, 3.187, 10.869], [10.84, 8.382, 1.947], [8.827, 7.594, 8.888], [4.809, 9.831, 9.962], [7.939, 1.047, 10.903], [7.811, 7.358, 5.463], [1.532, 9.551, 2.624], [4.527, 4.951, 9.159], [1.181, 5.649, 7.29], [9.452, 10.758, 0.584], [3.773, 10.112, 4.249], [3.511, 2.748, 0.822], [10.284, 7.21, 6.289], [8.31, 11.325, 6.81], [2.093, 5.622, 9.815], [10.79, 11.594, 10.025], [7.134, 8.441, 11.165], [9.535, 4.474, 1.859], [8.231, 11.194, 2.727], [5.561, 6.986, 6.683], [6.487, 9.45, 6.467], [10.605, 6.341, 0.292], [9.067, 4.447, 10.853], [5.556, 8.132, 4.333], [8.337, 3.1, 8.119], [2.08, 0.529, 2.636], [8.64, 3.095, 5.393], [0.702, 10.033, 0.005], [3.274, 7.887, 5.611], [7.92, 6.149, 0.669], [1.413, 7.44, 0.958], [3.325, 9.16, 0.651], [8.157, 8.434, 2.048], [0.837, 10.966, 4.697], [6.602, 1.51, 1.205], [0.961, 3.447, 8.739], [1.77, 3.299, 6.309], [0.087, 6.098, 2.677], [2.113, 3.164, 3.321], [3.391, 7.193, 8.163], [9.406, 5.559, 4.34], [6.257, 11.249, 8.341], [0.68, 3.615, 1.347], [5.745, 0.244, 5.784], [1.328, 5.396, 4.709], [10.952, 3.236, 3.929], [9.893, 9.588, 4.219], [3.256, 7.77, 2.954], [10.728, 3.384, 6.976], [11.127, 5.602, 9.177], [8.689, 2.008, 2.861], [5.304, 0.739, 10.496], [11.228, 11.23, 2.363], [1.168, 1.204, 0.094], [5.735, 10.276, 0.955], [3.532, 5.334, 6.228], [7.007, 4.254, 3.219], [11.505, 8.525, 8.569], [0.554, 1.161, 7.204], [3.574, 0.088, 8.625], [4.154, 7.178, 10.663], [10.147, 1.574, 0.69], [5.758, 7.43, 1.296]], "Si": [[0.946, 5.102, 8.815], [4.959, 11.315, 9.3], [9.336, 5.296, 0.485], [11.543, 7.05, 1.397], [1.98, 4.897, 6.058], [9.078, 3.635, 6.838], [6.735, 11.092, 6.736], [3.974, 8.551, 4.225], [6.397, 8.043, 5.73], [6.46, 1.682, 11.227], [9.033, 6.347, 5.647], [3.951, 6.844, 6.682], [2.378, 8.501, 1.745], [0.533, 2.716, 7.247], [7.34, 7.64, 0.921], [3.642, 6.22, 9.51], [1.02, 11.029, 3.109]]}}, "structure_relaxed_by_dft": {"cubic_cell_side_angstrom": 11.618, "positions_angstrom": {"Ba": [[8.592, 10.207, 9.51], [3.45, 2.592, 9.848], [2.934, 0.325, 5.92], [5.626, 11.513, 3.113], [10.131, 2.581, 9.921], [10.049, 0.515, 5.114], [0.485, 8.059, 4.682], [2.112, 9.334, 9.669], [5.402, 4.678, 1.336], [7.076, 5.157, 9.269]], "Nb": [[8.528, 0.899, 1.244], [10.361, 7.059, 8.256], [0.257, 4.317, 3.096], [8.666, 3.783, 3.591], [5.216, 8.851, 11.567], [11.349, 11.528, 0.085], [9.497, 9.706, 2.417], [1.905, 2.303, 1.582]], "O": [[8.893, 5.284, 6.948], [5.993, 3.172, 10.763], [10.703, 8.452, 1.583], [8.772, 7.512, 8.894], [4.871, 9.737, 9.848], [7.928, 1.076, 10.835], [7.762, 7.229, 5.444], [1.5, 9.512, 2.568], [4.463, 4.899, 9.091], [1.098, 5.582, 7.273], [9.423, 10.779, 0.554], [3.751, 10.065, 4.17], [3.473, 2.855, 0.865], [10.243, 7.277, 6.304], [8.356, 11.18, 6.745], [2.041, 5.58, 9.798], [10.76, 0.005, 9.986], [7.181, 8.286, 11.173], [9.747, 4.473, 2.012], [8.263, 11.223, 2.73], [5.493, 6.888, 6.649], [6.478, 9.338, 6.474], [10.622, 6.225, 0.24], [8.862, 4.365, 11.038], [5.524, 8.07, 4.316], [8.299, 3.118, 8.19], [2.087, 0.571, 2.575], [8.515, 3.107, 5.458], [0.84, 10.13, 11.598], [3.24, 7.875, 5.587], [8.011, 6.148, 0.989], [1.426, 7.47, 0.839], [3.416, 9.142, 0.68], [8.025, 8.509, 2.168], [0.882, 10.948, 4.656], [6.546, 1.542, 1.165], [0.977, 3.367, 8.707], [1.718, 3.24, 6.257], [0.085, 6.278, 2.659], [1.875, 3.232, 3.31], [3.306, 7.129, 8.111], [9.496, 5.52, 4.383], [6.291, 11.225, 8.261], [0.611, 3.72, 1.273], [5.81, 0.17, 5.675], [1.094, 5.341, 4.693], [10.818, 3.134, 3.958], [9.976, 9.506, 4.13], [3.204, 7.712, 2.938], [10.667, 3.237, 6.975], [11.022, 5.449, 9.179], [8.552, 2.065, 2.827], [5.3, 0.703, 10.424], [11.212, 11.234, 2.323], [1.12, 1.348, 0.071], [5.837, 10.254, 0.821], [3.405, 5.306, 6.11], [7.022, 4.367, 3.24], [11.465, 8.396, 8.664], [0.609, 1.056, 7.19], [3.582, 0.031, 8.552], [4.138, 7.139, 10.599], [10.111, 1.644, 0.74], [5.725, 7.383, 1.322]], "Si": [[0.907, 5.022, 8.8], [4.987, 11.242, 9.213], [9.349, 5.25, 0.631], [11.507, 7.093, 1.284], [1.849, 4.842, 5.989], [9.046, 3.609, 6.893], [6.771, 10.985, 6.667], [3.948, 8.502, 4.191], [6.36, 7.942, 5.716], [6.43, 1.682, 11.141], [9.064, 6.329, 5.665], [3.878, 6.777, 6.632], [2.389, 8.479, 1.704], [0.538, 2.612, 7.231], [7.323, 7.6, 1.042], [3.587, 6.169, 9.465], [1.05, 11.011, 3.063]]}}, "run_times": ["melt and quench on the learned potential PET-MAD-S 1.6 (with VASP's single points, to correct its pressure), 6 runs (96 to 101 atoms): 7,395 to 8,312 s each on 4 vCPUs (AMD EPYC).", "r²SCAN+rVV10 relaxation in VASP, 6 runs (96 to 101 atoms): 372 to 4,023 s each on 16 vCPUs (AMD EPYC, Intel Xeon).", "r²SCAN response to a field in VASP, 4 runs (99 to 101 atoms): 1,097 to 2,994 s each on 16 vCPUs (AMD EPYC, Intel Xeon).", "r²SCAN response to a field in VASP (again, by damped steps, as the Born charges had missed their sum rule) (99 atoms): 2,328 s on 16 vCPUs (Intel Xeon).", "r²SCAN+rVV10 force constants in VASP, 4 runs (99 to 101 atoms): 609 to 949 s each on 16 vCPUs (AMD EPYC, Intel Xeon).", "r²SCAN+rVV10 elastic constants in VASP, 6 runs (96 to 101 atoms): 736 to 2,060 s each on 16 vCPUs (AMD EPYC, Intel Xeon).", "HSE06 levels in VASP, 4 runs (99 to 101 atoms): 222 to 356 s each on 16 vCPUs (AMD EPYC, Intel Xeon).", "r²SCAN optical spectrum in VASP, 4 runs (99 to 101 atoms): 771 to 1,338 s each on 16 vCPUs (AMD EPYC, Intel Xeon)."]}